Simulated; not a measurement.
{"formula": "Ba2Co2As2N", "space_group": "P-1", "property": "magnetic moments under pressure", "method": {"name": "r²SCAN, from cells of slightly less and more volume with the shape and atoms relaxed, at 0 K", "program": "dft", "known_error": "In our tests of r²SCAN on three strongly magnetic metals, the net moment's fall with pressure was within 12% of the measured one in two of them, but three times too small in YFe₂, and in 29 crystals whose d ln m/d ln V was 1 or more, another meta-GGA found no magnetic order in half, and typically differed by a factor of two in the rest."}, "notes": ["The remaining notes are on the crystal's structure and ground state.", "r²SCAN can give a metal moments that are too large, or that the real one lacks, and can choose the wrong order.", "r²SCAN puts the magnetic metals Cr, Fe and Co too low in energy beside many of their compounds, so this crystal's energy above the hull may be too high."], "values": {"log_moment_slope_with_log_volume": 1.46, "hydrostatic_bulk_modulus_GPa": 55.9}, "structure": {"cell": {"a": 4.136, "b": 6.161, "c": 6.669, "alpha": 98.41, "beta": 107.58, "gamma": 107.48}, "sites": [["Ba", "2i", 0.248, 0.7967, 0.6925], ["Co", "2i", 0.0666, 0.2689, 0.9256], ["As", "2i", 0.4447, 0.6292, 0.2235], ["N", "1a", 0, 0, 0]], "relaxed_in": "r²SCAN", "starting_structure": "a calculated one from the Alexandria database"}, "ground_state": {"method": "r²SCAN", "program": "dft", "energy_above_hull_meV_per_atom": 4, "magnetic_order": "antiferromagnetic"}, "notes_on_the_results": {"notes": ["With 2% less and more volume (steps of 0.02 in ln V), and the shape and atoms relaxed, in the same magnetic order, the pressure changes by +1.18 and −1.06 GPa, which is a bulk modulus of 55.9 GPa. Each 1% of volume changes a by 0.29%, b by 0.24% and c by 0.44%, and the angles too.", "The integral of the spin density's size, which is 0.55 μB per atom, changes by −3.06% when squeezed and by +2.79% when stretched, so d ln m/d ln V is 1.46.", "The remaining notes are on the crystal's structure and ground state.", "The crystal's relaxation began in space group C2/m with 7 atoms in the primitive cell, and didn't keep that symmetry."]}, "run_times": {"this_property": ["r²SCAN relaxation in a fixed cell, 9 runs (14 atoms, 330 k-points, spin-polarised): from 76 s (3 steps) to 3.1 min (5 steps) on 16 vCPUs (AMD EPYC), summing to 19 min."]}}